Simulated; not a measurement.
{"material": "amorphous SiO₂/largely crystalline HfO₂ with an oxide layer of 75% Hg and 25% Ta", "family": "dipole layers between amorphous silica and largely crystalline hafnia", "design": {"dopant": "Hg", "codopant": "Ta", "share": 25}, "added_cations_1e14_per_cm2": {"Hg": 5.44, "Ta": 1.81}, "method": "Learned potentials made this structure. NEP89 quenched the two films, and PET-MAD relaxed them, and then, with every mass set to 25 u, melted the middle of the stack at 5000 K, held it at 3200 K for 4.5 ps, cooled it to 1400 K in 9 ps and then to 100 K, and relaxed it. r²SCAN at 500 eV (PAW, Γ point, dipole correction) then relaxed it for up to 12 steps, towards 0.12 eV/Å. Atoms tagged 0 stayed where the potentials put them, and those tagged 2 moved as one body. The undoped stacks' and crystalline oxides' values were calculated beforehand in the DFT code, with the same PAW files. A threshold shift is the vacuum step of a blank, which is the same stack with a layer of HfO₂, less this stack's.", "check_against_measurements": "This method missed its check: for six elements, differences between mean shifts were 0.32 V off, where 0.25 was allowed and predicting no change gives 0.44. That supports a large change's direction, and not its size. The other quantities are unchecked. No measured shift was compared for Hg.", "limits": "There is no silicon channel, gate metal or fixed charge, and the layer was put at the interface by hand. The potentials have no explicit long-range electrostatics. PET-MAD's energies favour large dipoles more than r²SCAN's do, so it probably exaggerates differences between layers. The slab's free faces can set its gap. The melt's height is fixed by an assumed volume for each oxide, which the added thickness mostly repeats.", "note": "This is one small glass. Its step scatters from glass to glass by 0.6 to 1.2 V, depending on the layer, so only the mean of many is a prediction. A state's shares are as the DFT code divides it among the atoms, and another division would give other shares.", "zero_of_the_shifts": "The blank only adds HfO₂ to HfO₂, which should shift nothing, yet its vacuum step lies 0.26 ± 0.05 V from that of the stack with no layer, for an unknown cause. So the zero of these shifts is unsure by about that much, and those from the blank were mostly more negative than the measured ones.", "r2SCAN": {"vacuum_step_hafnia_less_silica_eV": -0.366, "slab_gap_eV": 0.383, "highest_filled_state_shares": {"O": 0.8, "Si": 0.0, "Hf": 0.03, "Hg": 0.16, "Ta": 0.0}, "lowest_empty_state_shares": {"O": 0.75, "Si": 0.0, "Hf": 0.03, "Hg": 0.21, "Ta": 0.0}, "threshold_shift_V": -1.488, "largest_force_left_eV_per_angstrom": 0.43, "dopants": {"Hg": {"effective_coordination_number": 2.74, "oxygen_bond_angstrom": 2.208, "share_of_its_oxygens_on_Si": 0.31, "share_of_its_oxygens_on_Hf": 0.81}, "Ta": {"effective_coordination_number": 4.85, "oxygen_bond_angstrom": 1.94, "share_of_its_oxygens_on_Si": 0.27, "share_of_its_oxygens_on_Hf": 0.73}}, "Si_O_Si_bridges": 42, "oxygens_on_one_Si": 13, "O_O_bonds": 0}, "structure_from_the_learned_potentials": {"cell_angstrom": [10.5, 10.5, 29.0], "elements": "O O O O O O O O O O Si O O Si O Si O Si Si Si O O Si O Si Si O O O O O O O O O Si Si Si Si O O O O Si Si Si Si O O O O O O Si O Si Si Si O Si Si O O O Si O O O O O O O Hf O O Hf O O O Hf Hf O Hf O Hf Hf Hf Hf O Hf O O Hf O O O Hf Hf Hf O O O O O O O O O O O O Hf Hf O Hf Hf O O O Hf O O Hf O O O O O Hf O O O O O O Hf O O Hf O O O O Hf O O Hg O Ta O O O Hg O Hg O O Hg Hg Hg Ta O O", "tags": "0000001010011001100101110011100000010111111100110101001010111010101111111112112222111122112121221122222111122212112212111111212121221221221122221111111111111111111", "positions_angstrom": [[5.554, 1.892, 6.141], [6.562, 4.452, 5.633], [10.26, 9.547, 7.578], [0.335, 1.472, 8.697], [4.855, 10.169, 7.505], [3.696, 0.195, 5.165], [9.393, 6.337, 12.916], [0.95, 10.071, 5.251], [10.496, 2.269, 18.254], [6.982, 8.707, 7.606], [5.445, 3.518, 6.435], [5.408, 5.43, 12.419], [4.843, 10.02, 12.286], [2.313, 3.588, 6.069], [0.058, 5.784, 7.844], [3.67, 6.618, 9.276], [3.563, 3.738, 11.499], [0.138, 5.9, 6.229], [1.889, 1.726, 8.301], [5.004, 3.849, 12.297], [4.656, 7.613, 8.41], [2.092, 6.886, 9.027], [1.396, 3.002, 18.781], [7.944, 3.943, 9.814], [2.177, 0.62, 5.625], [10.296, 10.442, 8.907], [8.553, 1.985, 11.32], [9.985, 0.022, 12.01], [8.21, 4.073, 12.718], [8.821, 9.131, 5.548], [3.919, 3.954, 5.977], [5.776, 3.847, 8.025], [0.394, 7.495, 5.88], [2.238, 0.575, 7.233], [6.264, 9.827, 5.365], [6.03, 9.392, 11.459], [7.304, 8.705, 5.993], [4.68, 2.193, 14.911], [0.838, 5.842, 9.266], [4.498, 4.419, 19.007], [8.847, 0.007, 9.615], [6.252, 5.801, 9.908], [4.077, 6.958, 10.814], [2.926, 3.8, 9.974], [7.601, 5.665, 6.075], [6.919, 4.729, 8.829], [8.647, 0.407, 11.188], [6.346, 7.809, 11.755], [7.612, 5.646, 7.697], [3.765, 4.965, 9.15], [9.173, 5.46, 5.628], [0.583, 8.196, 12.116], [2.057, 3.175, 7.616], [10.387, 9.056, 6.036], [0.84, 9.713, 9.92], [5.102, 0.3, 6.021], [5.602, 6.498, 11.224], [5.566, 8.991, 8.371], [1.408, 4.428, 9.902], [0.795, 9.682, 11.546], [7.734, 3.355, 11.356], [7.103, 7.134, 5.538], [3.715, 8.49, 14.486], [1.957, 2.213, 5.202], [0.109, 6.657, 11.972], [1.336, 4.87, 5.719], [5.778, 9.522, 9.856], [2.103, 10.296, 12.169], [5.053, 3.353, 13.808], [10.312, 6.386, 10.384], [2.835, 2.18, 9.587], [6.118, 3.092, 11.406], [3.062, 5.671, 19.676], [5.858, 0.621, 17.871], [0.001, 9.902, 17.73], [1.287, 7.156, 22.303], [4.754, 6.701, 20.216], [0.106, 5.517, 15.078], [8.286, 5.79, 23.779], [10.037, 4.491, 23.408], [4.789, 1.907, 22.306], [4.789, 5.788, 23.775], [8.571, 3.065, 17.568], [1.346, 4.383, 19.795], [7.258, 0.574, 16.199], [6.438, 0.165, 19.773], [6.535, 9.74, 23.405], [6.539, 4.494, 23.406], [6.939, 3.671, 18.849], [10.103, 9.384, 15.918], [6.535, 8.267, 22.013], [4.773, 9.68, 20.052], [1.286, 1.905, 22.307], [10.078, 7.232, 18.476], [1.285, 8.596, 23.828], [8.285, 0.538, 23.782], [1.639, 5.765, 16.391], [9.881, 0.555, 19.464], [10.035, 9.742, 23.406], [3.038, 3.017, 22.022], [10.037, 3.017, 22.02], [8.284, 8.597, 23.825], [4.79, 3.347, 23.832], [8.504, 1.062, 17.749], [1.329, 6.951, 20.215], [4.893, 1.763, 20.064], [8.204, 9.605, 19.588], [4.783, 0.538, 23.778], [10.037, 8.267, 22.016], [3.037, 8.268, 22.016], [5.651, 0.879, 14.903], [8.286, 7.155, 22.301], [1.37, 8.404, 18.419], [1.195, 9.775, 19.944], [4.786, 7.156, 22.301], [3.038, 4.491, 23.408], [1.309, 1.835, 20.185], [1.287, 5.786, 23.776], [2.564, 6.679, 18.023], [6.329, 5.49, 19.573], [9.422, 4.64, 18.543], [2.807, 2.017, 18.33], [3.402, 10.211, 13.63], [8.082, 9.144, 16.27], [8.288, 3.348, 23.832], [0.884, 7.827, 16.311], [10.034, 5.738, 21.82], [3.328, 5.617, 15.372], [8.287, 1.905, 22.308], [9.015, 0.513, 15.018], [1.286, 3.345, 23.835], [3.029, 0.489, 21.821], [4.348, 2.895, 16.312], [3.037, 5.74, 21.822], [10.032, 0.489, 21.822], [3.076, 0.274, 19.681], [4.786, 8.596, 23.829], [6.534, 0.49, 21.822], [5.27, 2.657, 18.098], [3.281, 1.584, 14.33], [1.284, 0.537, 23.78], [6.538, 5.739, 21.818], [6.539, 3.018, 22.018], [3.035, 9.743, 23.406], [7.395, 10.165, 11.815], [7.421, 5.869, 15.098], [7.59, 8.087, 18.228], [8.279, 1.592, 20.26], [10.065, 5.872, 19.709], [1.499, 5.821, 12.363], [2.889, 9.66, 18.015], [1.595, 4.063, 17.399], [10.398, 1.798, 14.113], [1.264, 10.378, 15.012], [2.745, 7.052, 13.501], [6.837, 2.6, 16.592], [8.255, 6.423, 20.218], [5.375, 5.795, 15.58], [1.15, 3.754, 13.072], [2.153, 0.998, 16.548], [8.861, 5.017, 14.38], [6.47, 6.377, 17.848], [9.005, 3.573, 15.612]]}, "structure_after_r2SCAN": {"cell_angstrom": [10.5, 10.5, 29.0], "elements": "O O O O O O O O O O Si O O Si O Si O Si Si Si O O Si O Si Si O O O O O O O O O Si Si Si Si O O O O Si Si Si Si O O O O O O Si O Si Si Si O Si Si O O O Si O O O O O O O Hf O O Hf O O O Hf Hf O Hf O Hf Hf Hf Hf O Hf O O Hf O O O Hf Hf Hf O O O O O O O O O O O O Hf Hf O Hf Hf O O O Hf O O Hf O O O O O Hf O O O O O O Hf O O Hf O O O O Hf O O Hg O Ta O O O Hg O Hg O O Hg Hg Hg Ta O O", "tags": "0000001010011001100101110011100000010111111100110101001010111010101111111112112222111122112121221122222111122212112212111111212121221221221122221111111111111111111", "positions_angstrom": [[5.554, 1.892, 6.141], [6.562, 4.452, 5.633], [10.26, 9.547, 7.578], [0.335, 1.472, 8.697], [4.855, 10.169, 7.505], [3.696, 0.195, 5.165], [9.048, 6.368, 12.774], [0.95, 10.071, 5.251], [9.987, 2.391, 18.059], [6.982, 8.707, 7.606], [5.445, 3.518, 6.435], [5.289, 5.393, 12.412], [5.162, 10.078, 12.237], [2.313, 3.588, 6.069], [0.058, 5.784, 7.844], [3.629, 6.638, 9.262], [3.346, 3.822, 11.497], [0.138, 5.9, 6.229], [1.889, 1.726, 8.301], [4.78, 3.854, 12.26], [4.656, 7.613, 8.41], [2.05, 6.936, 9.055], [0.862, 3.142, 18.64], [7.856, 3.862, 9.834], [2.177, 0.62, 5.625], [10.296, 10.442, 8.907], [8.202, 1.876, 11.431], [10.16, 0.336, 11.907], [7.903, 4.066, 12.689], [8.821, 9.131, 5.548], [3.919, 3.954, 5.977], [5.776, 3.847, 8.025], [0.394, 7.495, 5.88], [2.238, 0.575, 7.233], [6.264, 9.827, 5.365], [6.253, 9.275, 11.422], [7.304, 8.705, 5.993], [4.082, 2.208, 14.762], [0.779, 5.909, 9.28], [3.941, 4.559, 18.868], [8.85, 0.072, 9.593], [6.229, 5.774, 9.91], [4.05, 6.964, 10.799], [2.813, 3.84, 9.946], [7.601, 5.665, 6.075], [6.919, 4.729, 8.829], [8.706, 0.401, 11.177], [6.343, 7.698, 11.788], [7.612, 5.646, 7.697], [3.698, 4.983, 9.127], [9.173, 5.46, 5.628], [0.195, 8.319, 12.135], [2.057, 3.175, 7.616], [10.387, 9.056, 6.036], [0.832, 9.683, 9.907], [5.102, 0.3, 6.021], [5.545, 6.444, 11.217], [5.566, 8.991, 8.371], [1.308, 4.477, 9.885], [0.789, 9.702, 11.537], [7.485, 3.292, 11.344], [7.103, 7.134, 5.538], [3.629, 8.521, 14.382], [1.957, 2.213, 5.202], [-0.156, 6.746, 11.94], [1.336, 4.87, 5.719], [5.891, 9.467, 9.853], [2.224, 9.991, 12.133], [4.718, 3.33, 13.767], [10.198, 6.479, 10.331], [2.791, 2.204, 9.601], [5.865, 3.075, 11.351], [2.549, 5.842, 19.556], [5.251, 0.716, 17.794], [-0.655, 9.876, 17.752], [0.74, 7.314, 22.169], [4.245, 6.821, 20.055], [-0.365, 5.639, 15.042], [7.739, 5.949, 23.644], [9.49, 4.649, 23.273], [4.242, 2.065, 22.172], [4.242, 5.946, 23.641], [7.971, 3.16, 17.465], [0.776, 4.529, 19.683], [6.63, 0.648, 16.191], [5.809, 0.263, 19.687], [5.988, 9.898, 23.271], [5.992, 4.653, 23.272], [6.295, 3.718, 18.704], [9.502, 9.435, 15.904], [5.988, 8.426, 21.879], [4.181, 9.764, 19.939], [0.739, 2.064, 22.173], [9.681, 7.01, 18.164], [0.738, 8.754, 23.694], [7.738, 0.696, 23.648], [1.207, 5.933, 16.292], [9.418, 0.725, 19.354], [9.488, 9.9, 23.272], [2.49, 3.175, 21.887], [9.49, 3.176, 21.885], [7.736, 8.755, 23.691], [4.243, 3.506, 23.698], [7.984, 1.186, 17.576], [0.807, 7.102, 20.078], [4.342, 1.863, 19.942], [7.681, 9.763, 19.46], [4.236, 0.696, 23.643], [9.49, 8.425, 21.882], [2.49, 8.427, 21.881], [5.024, 0.838, 14.808], [7.739, 7.314, 22.166], [0.851, 8.533, 18.323], [0.684, 9.898, 19.857], [4.239, 7.314, 22.167], [2.491, 4.649, 23.274], [0.709, 1.974, 20.036], [0.74, 5.945, 23.642], [2.101, 6.863, 17.911], [5.768, 5.53, 19.485], [8.704, 4.536, 18.822], [2.296, 2.195, 18.269], [3.674, 10.221, 13.461], [7.381, 9.137, 16.57], [7.74, 3.506, 23.698], [0.417, 8.001, 16.167], [9.487, 5.897, 21.686], [2.945, 5.737, 15.362], [7.74, 2.063, 22.173], [8.207, 0.299, 14.895], [0.739, 3.503, 23.701], [2.482, 0.648, 21.687], [3.66, 2.827, 16.168], [2.49, 5.898, 21.687], [9.485, 0.647, 21.688], [2.513, 0.407, 19.573], [4.239, 8.754, 23.695], [5.987, 0.648, 21.687], [4.624, 2.751, 17.981], [2.797, 1.529, 14.028], [0.736, 0.695, 23.646], [5.991, 5.898, 21.684], [5.992, 3.176, 21.884], [2.488, 9.901, 23.272], [7.717, 9.818, 11.788], [7.012, 6.046, 14.931], [7.285, 8.087, 18.34], [7.744, 1.676, 20.092], [9.641, 5.87, 19.617], [1.203, 5.929, 12.424], [2.296, 9.828, 17.871], [1.087, 4.244, 17.318], [9.739, 1.854, 14.155], [0.361, 10.662, 15.136], [2.5, 7.176, 13.41], [6.221, 2.652, 16.436], [7.727, 6.804, 20.008], [4.988, 5.941, 15.332], [0.741, 3.745, 13.11], [1.671, 1.188, 16.398], [8.459, 5.129, 14.275], [6.177, 6.449, 17.793], [8.478, 3.69, 15.562]]}, "run_times": ["melt and quench of 2 cells with the learned potential PET-MAD, 64 runs (163 atoms): 2,090 to 4,747 s each on 4 vCPUs (AMD EPYC, Intel Xeon).", "r²SCAN relaxation, 121 runs (163 atoms): 178 to 1,068 s each on 16 vCPUs (AMD EPYC, Intel Xeon).", "HSE06 single point, 3 runs (163 atoms): 569 to 988 s each on 16 vCPUs (AMD EPYC, Intel Xeon)."]}